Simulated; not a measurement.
{"formula": "Na4Np3TcN8", "space_group": "R-3m", "property": "relaxed structure and formation energy", "method": {"name": "r²SCAN", "program": "dft", "known_error": "On compounds of Pa to Cm in our tests, with or without rVV10, it missed over 50 measured formation enthalpies by 0.07 to 0.08 eV per atom and 147 volumes by 2.2% on average. Its competing phases and elements may have used any of our builds."}, "notes": ["A learned potential took the relaxation's first steps, and DFT finished it. No distortion of lower symmetry was looked for, except any that an order of spins or orbitals brings, so the crystal may be unstable against one.", "In our tests the cohesive energies of 22 transition metals missed by 0.4 eV per atom on average, and a compound carries its elements' errors in proportion.", "In our tests the cohesive energies of Th to Cm missed by up to 1 eV per atom.", "The density takes Tc's mass number as 98.", "The states at the Fermi level are averaged over about 0.1 eV.", "A label such as Na1 counts that element's sites, in the structure's order.", "The formation energy is relative to bcc Na, α-Np, hcp Tc and N₂ molecules.", "Our list of phases has no other structure of this formula, so none was compared.", "A partly filled 5f shell has several states in r²SCAN, and a calculation can end in one that is up to 0.1 eV per atom above the lowest, with another gap and another ranking of the magnetic orders. In our tests, r²SCAN's volumes for metals with moments on uranium, plutonium or americium ran from 6% too small to 15% too large.", "The moments on neptunium are the spins alone, without the orbital moment, which opposes the spin and is usually as large or larger. The real moments on neptunium, and their order, may be quite different, and in many such metals they vanish.", "r²SCAN can give a metal moments that are too large, or that the real one lacks, and can choose the wrong order."], "caution": "Some of these results are doubtful; see the notes after them.", "structure": {"cell": {"a": 6.722, "c": 16.837}, "sites": [["Na", "3a", 0, 0, 0], ["Na", "9e", 0.5, 0, 0], ["Np", "9d", 0.5, 0, 0.5], ["Tc", "3b", 0, 0, 0.5], ["N", "6c", 0, 0, 0.2301], ["N", "18h", 0.1636, 0.8364, 0.5625]], "relaxed_in": "r²SCAN", "before_relaxation": {"source": "a calculated one from the Alexandria database", "space_group": "R-3m", "cell": {"a": 6.723, "c": 16.995}, "sites": [["Na", "3a", 0, 0, 0], ["Na", "9e", 0.5, 0, 0], ["Np", "9d", 0.5, 0, 0.5], ["Tc", "3b", 0, 0, 0.5], ["N", "6c", 0, 0, 0.2295], ["N", "18h", 0.1645, 0.8355, 0.562]]}}, "values": {"formation_energy_eV_per_atom": -0.891, "energy_above_hull_meV_per_atom": 76, "cohesive_energy_eV_per_atom": 4.76, "band_gap_eV": 0.0, "states_at_fermi_level_per_eV_per_atom": 0.21, "unenhanced_sommerfeld_coefficient_mJ_per_K2_per_mol_of_atoms": 0.5, "density_g_per_cm3": 7.66, "volume_Å3_per_atom": 13.73, "magnetic_order": "antiferromagnetic", "kind_of_order_is_decided_in_this_method": false, "net_moment_μB_per_formula_unit": 0.0, "formation_energy_with_spin_orbit_eV_per_atom": -0.925, "band_gap_with_spin_orbit_eV": 0.0, "states_at_fermi_level_with_spin_orbit_per_eV_per_atom": 0.25, "dimensions_of_bonding": 3, "is_polar": false, "nearest_neighbours_Å": {"Tc–N": 2.18, "Np–N": 2.21, "Na–N": 2.6}, "neighbours": {"Na1": "6 N at 2.64 Å [NaN₆ octahedron, angles 81 to 99°]", "Na2": "6 N (4 at 2.60 and 2 at 2.61 Å) [NaN₆ octahedron, angles 79 to 101°]", "Np": "6 N (2 at 2.21 and 4 at 2.22 Å), 4 Np at 3.36 Å and 2 Tc at 3.36 Å [NpN₆ octahedron, angles 79 to 101°]", "Tc": "6 N at 2.18 Å and 6 Np at 3.36 Å [TcN₆ octahedron, angles 81 to 99°]", "N1": "3 Np at 2.21 Å and 3 Na at 2.61 Å", "N2": "1 Tc at 2.18 Å, 2 Np at 2.22 Å and 3 Na (2 at 2.60 and 1 at 2.64 Å)"}, "shortest_distances_of_other_pairs_Å": {"Na–Na": 3.36, "Na–Np": 3.41, "Na–Tc": 3.41}, "lowest_mixture_of_other_formulas": [{"formula": "NaNpN2", "space_group": "C2/m", "share_of_atoms": 0.75, "formation_energy_eV_per_atom": -1.157, "structure_is_from": "OQMD"}, {"formula": "NaTcN2", "space_group": "R3m", "share_of_atoms": 0.25, "formation_energy_eV_per_atom": -0.398, "structure_is_by_analogy": true}], "energy_above_that_mixture_meV_per_atom": 76}, "notes_on_the_results": {"notes": ["The values with spin–orbit coupling rest on a further run, with no atom moved and the spins started along c. All the others leave it out. With Pa to Cm we haven't tested the coupling's effect on the formation energy against measurement, and it can differ much between functionals and between programs. The coupling's change in the states at the Fermi level is only rough, above all near a band's edge, since its tetrahedra aren't corrected for the bands' curvature.", "The hull is built from a list of measured and predicted phases of these elements, in the same method. Most of those were relaxed by a learned potential and then loosely by DFT, which in a few left the potential's cell as it was. Where a further search of such a phase's structure and magnetic order ended lower and lowers the hull, that result counts.", "Through its 6 N, Na1 shares edges with 6 Na and 6 Np, and corners with 6 Tc. Through its 6 N, Na2 shares edges with 6 Na, 4 Np and 2 Tc, and corners with 6 Np. Through its 6 N, Np shares edges with 6 Na, 4 Np and 2 Tc, and corners with 6 Na. Through its 6 N, Tc shares edges with 6 Na and 6 Np, and corners with 6 Na.", "Technetium and neptunium have no stable isotopes, so this crystal is radioactive.", "The magnetic order is undecided, since the lowest states are too close to rank with confidence.", "Its Fermi level lies about 0.3 eV above a gap of about 0.4 eV, with 4 electrons between them for every 32 atoms. DFT can miss strong correlation in the 5f bands of neptunium, so the real states at the Fermi level may be quite different."]}, "run_times": {"relaxation_and_ground_state": ["The learned potential PET-OMat, first guess at the structure, which DFT may not use (16 atoms): 10 s on 4 vCPUs (AMD EPYC).", "r²SCAN single point, 2 runs (16 atoms): 24 s (50 k-points, spin-polarised) and 26 s (6×6×6 k-mesh, light settings) on 4 vCPUs.", "r²SCAN single point, 20 runs (spin-polarised): from 25 s (16 atoms, 50 k-points) to 12 min (32 atoms, 108 k-points, light settings) on 16 vCPUs, summing to 59 min.", "r²SCAN relaxation (16 atoms, 6×6×6 k-mesh, spin-polarised, 8 steps): 2.2 min on 16 vCPUs (Intel Xeon).", "r²SCAN single point with band energies (32 atoms, 512 k-points, bands at 68 k-points, spin-polarised): 4.1 min on 16 vCPUs (Intel Xeon).", "r²SCAN single point with density of states (32 atoms, 49 k-points, 392-point k-mesh for the density of states, spin-polarised): 30 s on 16 vCPUs (Intel Xeon).", "r²SCAN+SOC single point with density of states (32 atoms, 49 k-points, 392-point k-mesh for the density of states): 13 min on 16 vCPUs (Intel Xeon).", "Together these used 21 vCPU-hours."]}}